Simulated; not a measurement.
{"formula": "BaSrZrO4", "space_group": "I4mm", "property": "infrared spectrum", "method": {"name": "r²SCAN, from the harmonic vibrations at Γ and the Born charges", "program": "dft", "known_error": "In our tests of r²SCAN on 200 measured infrared and Raman lines of 41 crystals, half of the frequencies were within 1.6% and nine in ten within 7%, soft ones worst, but no intensity was compared with a measurement."}, "notes": ["By symmetry, the optical modes are B1, seen in Raman spectra alone; and 5A1 + 6E, seen in both Raman and infrared spectra.", "Only a few kinds of bond are examined in naming a mode's motion, so it may also stretch others.", "The lines are at their harmonic, transverse frequencies. Stability away from Γ wasn't calculated. Intensities are areas, averaged over directions and for a mole of the formula as it's written. A relative one has the largest as 100, and is null where symmetry forbids the line. Brackets give the direction of the field that is absorbed. Only the main shares of the kinetic energy are given.", "The remaining notes are on the crystal's structure and ground state.", "The gap in r²SCAN is typically 20 to 30% too narrow, by our tests."], "caution": "Some of these results are doubtful; see the notes after them.", "values": {"infrared_active_lines": 11, "strongest_line_cm-1": 548, "its_intensity_km_per_mol": 1863, "total_intensity_km_per_mol": 7545, "highest_polar_longitudinal_frequency_cm-1": 688, "lines": [{"frequency_cm-1": 19, "symmetry": "E (⊥ c)", "relative_intensity": 47, "raman_active": true, "kinetic_energy": "Sr 50%, O 48%"}, {"frequency_cm-1": 98, "symmetry": "E (⊥ c)", "relative_intensity": 21, "raman_active": true, "kinetic_energy": "Ba 58%, O 24%"}, {"frequency_cm-1": 161, "symmetry": "A1 (∥ c)", "relative_intensity": 20, "raman_active": true, "kinetic_energy": "Sr 41%, O 30%, Zr 23%"}, {"frequency_cm-1": 164, "symmetry": "E (⊥ c)", "relative_intensity": 0, "raman_active": true, "kinetic_energy": "O 63%, Zr 24%"}, {"frequency_cm-1": 174, "symmetry": "A1 (∥ c)", "relative_intensity": 0, "raman_active": true, "kinetic_energy": "Ba 57%, Sr 35%"}, {"frequency_cm-1": 217, "symmetry": "E (⊥ c)", "relative_intensity": 99, "raman_active": true, "kinetic_energy": "O 56%, Zr 42%"}, {"frequency_cm-1": 225, "symmetry": "E (⊥ c)", "relative_intensity": 2, "raman_active": true, "kinetic_energy": "O 95%"}, {"frequency_cm-1": 238, "symmetry": "B1", "relative_intensity": null, "raman_active": true, "kinetic_energy": "O 100%"}, {"frequency_cm-1": 309, "symmetry": "A1 (∥ c)", "relative_intensity": 83, "raman_active": true, "kinetic_energy": "O 51%, Zr 48%", "motion": "stretches Zr–O"}, {"frequency_cm-1": 431, "symmetry": "A1 (∥ c)", "relative_intensity": 21, "raman_active": true, "kinetic_energy": "O 99%", "motion": "stretches Zr–O"}, {"frequency_cm-1": 548, "symmetry": "E (⊥ c)", "relative_intensity": 100, "raman_active": true, "kinetic_energy": "O 97%", "motion": "stretches Zr–O"}, {"frequency_cm-1": 570, "symmetry": "A1 (∥ c)", "relative_intensity": 11, "raman_active": true, "kinetic_energy": "O 99%", "motion": "stretches Zr–O"}]}, "structure": {"cell": {"a": 4.159, "c": 13.121}, "sites": [["Ba", "2a", 0, 0, 0], ["Sr", "2a", 0, 0, 0.2942], ["Zr", "2a", 0, 0, 0.6505], ["O", "2a", 0, 0, 0.4868], ["O", "2a", 0, 0, 0.8095], ["O", "4b", 0, 0.5, 0.1544]], "relaxed_in": "r²SCAN", "starting_structure": "a calculated one from the Alexandria database"}, "ground_state": {"method": "r²SCAN", "program": "dft", "energy_above_hull_meV_per_atom": 48, "magnetic_order": "none"}, "notes_on_the_results": {"notes": ["The second strongest line, at 217 cm⁻¹, is 99% as strong as the strongest, so a small error could make them change places.", "The Born charges, as means over directions and each element's atoms, are 2.65 for Ba, 2.48 for Sr, 5.62 for Zr and −2.69 for O. A line's dipole needn't follow from the mean Born charges, since their principal values run from −4.63 to −1.73 for O.", "The polar mode at 19 cm⁻¹ is so soft that a small error in the forces would move it far.", "The lowest vibration at Γ, at 19 cm⁻¹, is too near zero to tell whether the crystal would distort.", "The stiffness against its softest strain is too small, or too uncertain, to tell whether the structure is mechanically stable."]}, "run_times": {"this_property": ["r²SCAN DFPT Γ-point phonons, permittivity and Born charges with their ground state (7 atoms, 100 k-points, further k-points of its own for the field's response): 58 s on 4 vCPUs (Intel Xeon)."]}}